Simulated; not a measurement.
{"formula": "BaCaZnP2", "space_group": "Cmc2_1", "property": "point defect", "of": {"defect": "Ca vacancy"}, "method": {"name": "HSE06 supercell at one k-point, with the atoms held where r²SCAN+rVV10 left them after a search in PBEsol, and corrected for its size", "program": "VASP 6.6.1, with our DFT code for the band gap and the permittivities, and pydefect 0.10.1 for the correction"}, "notes": ["Charges from +2 to −2 were calculated, in a supercell of 50 atoms whose images lie 10.9 Å apart. There, at one mean-value k-point, away from Γ, VASP relaxed 26 defect structures with PBEsol, and then, with r²SCAN+rVV10, the best at each charge that the defect held. A relaxation stops, often at its first step in the second functional, once it is predicted to gain under 4 meV more in the first or 8 meV in the second, and that gain is counted. One that runs out of steps may have up to 50 meV left. The size correction (after Kumagai and Oba) uses a static permittivity of 15.6 to 18.4 by axis.", "Only the nearest neighbours are listed, so longer bonds may be left out."], "caution": "Some of these results are doubtful; see the notes after them.", "structure": {"cell": {"a": 4.205, "b": 16.826, "c": 6.932}, "sites": [["Ba", "4a", 0, 0.2021, 0], ["Ca", "4a", 0, 0.0251, 0.2988], ["Zn", "4a", 0, 0.4114, 0.1404], ["P", "4a", 0, 0.1563, 0.5543], ["P", "4a", 0, 0.446, 0.5078]], "relaxed_in": "r²SCAN+rVV10", "starting_structure": "a calculated one from the Open Quantum Materials Database"}, "values": {"host_band_gap_eV": 1.19, "stable_charges": [2, 0, -2], "further_charges_may_be_stable": true, "transition_levels": [{"charges": "+2/0", "above_valence_band_eV": 0.16, "below_conduction_band_eV": 1.03}, {"charges": "0/-2", "above_valence_band_eV": 0.25, "below_conduction_band_eV": 0.94}]}, "ground_state": {"method": "r²SCAN+rVV10", "program": "our DFT code", "energy_above_hull_meV_per_atom": 0, "magnetic_order": "none"}, "notes_on_the_results": {"notes": ["VASP then ran HSE06 on three of the defect's structures and on the perfect cell, with the atoms held. Those are the states that were stable in r²SCAN or might become so, and the hybrid hasn't tested any other charge. The valence-band top is the perfect cell's highest level, moved by r²SCAN's step from its k-point to the true top, and the gap of 1.2 eV is HSE06's by our DFT code.", "As the Fermi level rises through the gap, the defect's charge goes from +2 to 0, then −2. (+2/0) lies 0.16 eV above the valence-band top and 1.03 eV below the conduction-band bottom. It takes more than one electron at once, and there the charge +1 lies at most 0.16 eV higher (which is what a free hole adds to the charge of 0), so the size of any negative U isn't known. (0/−2) lies 0.25 eV above the valence-band top and 0.94 eV below the conduction-band bottom. It takes more than one electron at once (negative U), and there the charge −1 lies 0.14 eV higher by a hydrogen-like estimate.", "Counting from the valence-band top, the study from r²SCAN+rVV10's energies, in the same gap, has (+2/0) at 0.10 eV; (0/−2) at 0.24 eV.", "At a charge of −2, its 5 nearest P (at first 2.83 to 2.95 Å away) move about 0.05 Å outwards, and its 4 nearest Zn (at first 3.05 to 3.34 Å away) move about 0.2 Å inwards. At a charge of 0, one P atom nearby moves 1.0 Å towards the site, and then has 1 Zn at 2.37 Å, 1 P at 2.38 Å, 3 Ca at 2.78 to 3.26 Å and 1 Ba at 3.30 Å, while one other P atom moves 0.6 Å towards the site. At a charge of +2, one P atom nearby moves 1.8 Å towards the site, and then has 2 P at 2.24 to 2.28 Å and 1 Zn at 2.44 Å.", "At a charge of +2 at least one starting structure didn't settle, or rearranged the whole cell, and is left out. At a charge of 0 or above, the vacancy's holes can bond the anions around it in many ways. So further starting structures brought those anions together, or moved one towards the empty site. The most promising new structures, if any, were also relaxed in r²SCAN+rVV10, and count where it finds them clearly lower. A still lower one isn't ruled out. That near the valence-band top, and at so high a charge, (+2/0) may not lie in the gap at all, given the error of the correction for the cell's size.", "The remaining notes are on the crystal's structure and ground state.", "At its size, the gap in r²SCAN+rVV10 is typically 20 to 40% too narrow, by our tests, and can be under half the real one."], "on_the_method": {"known_error": "This sort of defect wasn't checked systematically, but donors' levels deeper than 0.1 eV were 0.3 eV from measured ones on average, and anion vacancies' 0.5 eV."}}, "run_times": {"this_property": ["Our DFT code, r²SCAN single point, 2 runs (10 atoms): 11 s (48 k-points) and 21 s (162 k-points) on 4 vCPUs (AMD EPYC).", "Our DFT code, r²SCAN single point with band energies (10 atoms, 135 k-points, bands at 99 k-points): 15 s on 16 vCPUs (AMD EPYC).", "Our DFT code, r²SCAN single point with band energies (10 atoms, 135 k-points, bands at 8 k-points): 18 s on 4 vCPUs (AMD EPYC).", "Our DFT code, HSE06 single point (10 atoms, 80 k-points): 99 s on 16 vCPUs (AMD EPYC).", "Our DFT code, r²SCAN single point with band energies (10 atoms, 135 k-points, bands at 4 k-points): 17 s on 4 vCPUs (AMD EPYC).", "Our DFT code, r²SCAN DFPT Γ-point phonons, permittivity and Born charges with their ground state (10 atoms, 135 k-points, further k-points of its own for the field's response): 72 s on 16 vCPUs (AMD EPYC).", "pydefect, finite-size charge corrections, 20 runs: 1 to 3 s each on 4 vCPUs, summing to 41 s.", "Its runs, timed or not, include those on the perfect crystal, and the semilocal search for the defect's structures."]}}